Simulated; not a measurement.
{"formula": "CsLi2NbS4", "space_group": "I-42m", "property": "refractive index and optical absorption", "method": {"name": "r²SCAN+rVV10 by independent particles, moved to HSE06's gap, without excitons, local fields, phonons or spin–orbit coupling", "program": "dft", "known_error": "In our tests on 54 crystals with direct gaps over 1.2 eV, it missed the refractive index measured below the gap by 3% on average, while Abbe numbers were about a quarter too high, and absorption near the edge was often only half the measured."}, "notes": ["The onsets share the error of HSE06's gap. In our tests on 150 semiconductors to which it gave 1 to 4 eV, HSE06 missed the measured gap by 0.3 eV on average, and was up to about 1 eV too narrow in ionic ones.", "Coordinates of k are in the reciprocal axes of the conventional cell.", "The remaining notes are on the crystal's structure and ground state.", "The gap in r²SCAN+rVV10 is typically 20 to 30% too narrow, by our tests."], "values": {"refractive_index_at_long_wavelengths": 2.2, "electronic_permittivity": 4.83, "refractive_index_at_589_nm": 2.35, "refractive_index_at_589_nm_by_polarisation": {"across c": 2.32, "along c": 2.39}, "birefringence_at_long_wavelengths": 0.047, "birefringence_at_589_nm": 0.064, "abbe_number": 9.7, "onset_of_direct_absorption_at_1_per_μm_eV": 3.09, "onset_above_band_gap_eV": 0.1, "onset_of_direct_absorption_at_10_per_μm_eV": 3.37, "direct_absorption_at_589_nm_per_μm": 0, "efficiency_of_an_ideal_solar_cell_0.5_μm_thick_by_direct_absorption_percent": 3.5}, "structure": {"cell": {"a": 6.831, "c": 8.849}, "sites": [["Cs", "2a", 0, 0, 0], ["Li", "4d", 0, 0.5, 0.25], ["Nb", "2b", 0, 0, 0.5], ["S", "8i", 0.1884, 0.1884, 0.3441]], "relaxed_in": "r²SCAN+rVV10", "starting_structure": "a calculated one from the Alexandria database"}, "ground_state": {"method": "r²SCAN+rVV10", "program": "dft", "energy_above_hull_meV_per_atom": 80, "magnetic_order": "none"}, "notes_on_the_results": {"notes": ["Every transition is moved up by 0.65 eV, which makes the least direct gap 3.06 eV, as in HSE06. The band gap in HSE06 is 3.00 eV, and without phonons nothing is absorbed between the two.", "The transition across r²SCAN+rVV10's least direct gap, at the zone-boundary point k = (0, 0, 1), is weak: its Kane energy 2|p|²/m is 0.45 eV, as a mean over polarisations (0.68 across c and 0.00 along c). That is summed over the 2 transitions within about 0.03 eV of the lowest. The first transition at that point whose mean Kane energy is 1 eV or more lies 0.07 eV higher.", "Up to 10 eV, the mean ε₂, smoothed by 0.1 eV, has peaks of 4.8 at 4.0 eV, 6.6 at 4.7 eV, 6.6 at 6.0 eV and 3.9 at 8.7 eV.", "Sunlight (AM1.5G) offers 1.9 mA/cm² above the band gap of 3.00 eV, of which a film 500 nm thick on a mirror, with no reflection at its front, absorbs 1.4 by direct transitions. With only the radiative loss of a perfect absorber with that gap, a film's efficiency would be 3.5%."]}, "run_times": {"this_property": ["HSE06 single point with band energies (8 atoms, 75 k-points, bands at 5 k-points): 17 s on 16 vCPUs (Intel Xeon).", "r²SCAN+rVV10 single point with independent-particle optics (8 atoms, 72 k-points, 36-point k-mesh for the optics, 69 bands, k·p interpolation between the k-points): 20 s on 4 vCPUs (Intel Xeon).", "r²SCAN+rVV10 single point with independent-particle optics (8 atoms, 72 k-points, 1 k-point for the optics, 20 empty bands): 13 s on 4 vCPUs (Intel Xeon).", "Together these used 6.7 vCPU-minutes."]}}